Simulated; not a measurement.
{"formula": "Cs3O(NO2)", "space_group": "I4cm", "property": "effective masses", "method": {"name": "r²SCAN without spin–orbit coupling or phonons, as the bare bands' conductivity masses, averaged over each edge's carriers at 300 K", "program": "The DFT code and BoltzTraP2 26.3.1"}, "notes": ["A carrier's mass is the harmonic mean over directions.", "The distance to the next band is the least at one k-point, among the states within 0.1 eV of the edge.", "A density-of-states mass gives the effective density of states at 300 K, and can lie under the conductivity mass where a band isn't parabolic.", "Coordinates of k are in the reciprocal axes of the conventional cell."], "caution": "Some of these results are doubtful; see the notes after them.", "values": {"electron_mass_mₑ": 20, "electron_masses_by_direction_mₑ": {"in the ab plane": 16, "along c": 31}, "electron_density_of_states_mass_mₑ": 16, "effective_density_of_conduction_states_at_300_K_per_cm3": 1.6e+21, "conduction_bottom_at": "zone-boundary point k = (0.5, 0.5, 0)", "distance_to_the_next_conduction_band_eV": 0.0, "hole_mass_mₑ": 1.4, "hole_masses_by_direction_mₑ": {"in the ab plane": 14, "along c": 0.5}, "hole_density_of_states_mass_mₑ": 5.4, "effective_density_of_valence_states_at_300_K_per_cm3": 3.2e+20, "valence_top_at": "near k = (0.23, 0, 0)", "distance_to_the_next_valence_band_eV": 0.05}, "structure": {"cell": {"a": 7.855, "c": 11.881}, "sites": [["Cs", "4a", 0, 0, 0], ["Cs", "8c", 0.1822, 0.6822, 0.2405], ["N", "4b", 0.5, 0, 0.4717], ["O", "4a", 0, 0, 0.2691], ["O", "8c", 0.096, 0.596, 0.5283]], "relaxed_in": "r²SCAN", "starting_structure": "a calculated one from the Open Quantum Materials Database"}, "ground_state": {"method": "r²SCAN", "program": "dft", "energy_above_hull_meV_per_atom": 11, "magnetic_order": "none"}, "notes_on_the_results": {"notes": ["The gap of these bands, 0.12 eV, is well under HSE06's with spin–orbit coupling, 1.24, so their edges may be other states than the real ones, or have other shapes.", "The remaining notes are on the crystal's structure and ground state.", "In r²SCAN, a gap as narrow as this crystal's is often half the real one, or less."], "on_the_method": {"known_error": "We have no test on bands as narrow as its electrons', whose masses depend strongly on the functional, and whose real carriers often hop as small polarons."}}, "run_times": {"this_property": ["r²SCAN single point with band energies, 2 runs (14 atoms, 75 k-points): 12 s (bands at 22 k-points) and 16 s (bands at 1 k-point) on 4 vCPUs.", "r²SCAN single point with band energies, 5 runs (14 atoms, 75 k-points): from 21 s (bands at 128 k-points) to 91 s (bands at 320 k-points) on 16 vCPUs, summing to 3.5 min.", "BoltzTraP2, band interpolation and Boltzmann transport (14 atoms, 5 bands, 467 irreducible k-points): 8 s on 4 vCPUs (Intel Xeon).", "Together these used 59 vCPU-minutes."]}}